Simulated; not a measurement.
{"formula": "Y3RhPd2InSn2", "space_group": "Amm2", "property": "optical response and colour of a metal", "method": {"name": "r²SCAN", "program": "dft", "known_error": "In our tests on 21 metals, its reflectance near 633 nm missed the measured one by 4 percentage points in the median, but by 19 to 28 in copper, TiN and AuAl₂, and in an earlier test by 38 in VN."}, "notes": ["The spectrum is that of independent particles, without local fields or spin–orbit coupling. The free electrons' damping isn't calculated, but taken as 0.1 eV. The transitions between bands are smeared by 0.1 eV, and their lifetimes, which would smooth peaks and dips, are left out.", "A reflectance is a flat surface's at normal incidence, and the colour is that of its mirror reflection in daylight. They and ε are means over polarisations. The film is free-standing and has that mean ε, and the sunlight is AM1.5G. The sphere is far smaller than the wavelength, and a value for a range is a mean over photon energy. The dip is the lowest clear local minimum from 390 to 750 nm, and its place is only rough.", "The lowest plasmon is taken as the first energy at which ε₁ rises through zero with an ε₂ under 2, or under 5 if that zero is sharp. The strongest peak of energy loss can lie far higher. Over 8 eV ε₁ often grazes zero, so the plasmon can be many eV wide, and another zero could have counted. Its energy hasn't been tested against measurement."], "values": {"unscreened_plasma_energy_of_free_electrons_eV": 3.47, "least_unscreened_plasma_energy_over_polarisations_eV": 2.51, "polarisation_of_plasmon_and_onset": "along a", "lowest_plasmon_eV": 13.81, "interband_onset_eV": null, "reflectance_percent": {"450 nm": 47, "550 nm": 47, "633 nm": 47, "650 nm": 47}, "permittivity_at_633_nm": {"ε1": 7.3, "ε2": 18}, "dip_in_reflectance": {"wavelength_nm": 440, "reflectance_percent": 46}, "interband_ε2": {"0.5 eV": 23, "0.75 eV": 14, "1 eV": 17, "1.25 eV": 23, "1.5 eV": 19, "2 eV": 17, "3 eV": 16, "5 eV": 7.3}, "colour_CIELAB": {"L*": 74, "a*": 0, "b*": 0, "C*": 0}, "sunlight_absorbed_by_an_opaque_piece_percent": 50, "daylight_through_a_10_nm_film_percent": 25, "width_of_hyperbolic_range_eV": 0.0, "absorption_of_a_small_sphere_in_water_um2_per_um3": {"400 to 700 nm": 12, "700 to 1350 nm": 5.6}, "mean_interband_ε2_from_800_to_2500_nm": 18}, "structure": {"cell": {"a": 3.8, "b": 13.3, "c": 7.641}, "sites": [["Y", "2a", 0, 0, 0], ["Y", "4d", 0, 0.2002, 0.3929], ["Rh", "2a", 0, 0, 0.6049], ["Pd", "4e", 0.5, 0.1675, 0.0935], ["In", "2b", 0.5, 0, 0.335], ["Sn", "4e", 0.5, 0.1299, 0.7229]], "relaxed_in": "r²SCAN", "starting_structure": "a calculated one from the Open Quantum Materials Database"}, "ground_state": {"method": "r²SCAN", "program": "dft", "energy_above_hull_meV_per_atom": 1, "magnetic_order": "none"}, "notes_on_the_results": {"notes": ["The free electrons' plasma energy is 3.47 eV (4.6 along a, 2.5 along b and 3.0 along c). The plasmon is given for light polarised along a, where the crystal conducts best. That polarisation's ε₁ first rises through zero at 0.98 eV, but with an ε₂ of 14 that is too damped to count as a plasmon. The lowest zero that is sharp, or has little loss, is the plasmon at 13.81 eV.", "Up to 8 eV, the mean ε₂ of the transitions between bands has a local peak of 24 at 1.2 eV. For light polarised along a, the ε₂ of the transitions between bands is already over 1 at 0.3 eV, the lowest energy that is looked at, so no onset is given. A clear window, in which it stays under 1 just above the plasmon, is looked for only where the plasmon lies under 5 eV.", "At 633 nm, depending on the polarisation, it reflects 43% along a, 47% along b and 50% along c, a contrast of 8 points by the unrounded values.", "The absorption of a small sphere of it in water has no strong, clear peak between 0.5 and 5 eV, but rises to 75 μm² per μm³ by 5 eV. The sphere's plasmon needs ε₁ near −3.5 and a small ε₂.", "From 3.18 eV to 3.92 eV, ε₁ is negative for one polarisation and positive for another, and that is the widest of several such stretches. But to count as hyperbolic it has to be larger in size than ε₂ in both, and no such range is 0.05 eV wide. Within that stretch it comes nearest at 3.63 eV, where ε is −1.2 + 16i along a, −0.66 + 12i along b and 0.97 + 13i along c."]}, "run_times": {"this_property": ["r²SCAN single point with independent-particle optics (9 atoms, 360 k-points, 180-point k-mesh for the optics, 152 bands, k·p interpolation between the k-points): 2.2 min on 4 vCPUs (AMD EPYC)."]}}